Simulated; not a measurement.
{"formula": "Ca2Pd4AuGa3", "space_group": "P-4m2", "property": "plasma frequency and Fermi velocity", "method": {"name": "r²SCAN", "program": "The DFT code and BoltzTraP2 26.3.1", "known_error": "In our tests on 28 metals, its plasma frequencies missed the measured ones by 13% in the median and were mostly too high, most of all in the magnets Fe and FeSn, at 1.7 and 2.6 times the measured."}, "notes": ["BoltzTraP2 interpolated the bands from 276 irreducible k-points. The sums over the Fermi surface are at 300 K, without spin–orbit coupling. The plasma frequency is Drude's, unscreened. All electrons are taken to have one mean free path λ, which isn't calculated. Correlations that make electrons heavier are left out."], "values": {"plasma_frequency_eV": 4.63, "rms_fermi_velocity_1e5_m_per_s": 6.66, "resistivity_times_mean_free_path_1e-16_ohm_m2": 15.9, "lowest_plasma_frequency_eV": 4.56, "highest_plasma_frequency_eV": 4.78, "resistivity_times_mean_free_path_along_best_axis_1e-16_ohm_m2": 15.5, "resistivity_times_mean_free_path_along_worst_axis_1e-16_ohm_m2": 16.1}, "structure": {"cell": {"a": 4.095, "c": 11.293}, "sites": [["Ca", "2g", 0, 0.5, 0.2596], ["Pd", "1a", 0, 0, 0], ["Pd", "1b", 0.5, 0.5, 0], ["Pd", "2g", 0, 0.5, 0.6564], ["Au", "1c", 0.5, 0.5, 0.5], ["Ga", "1d", 0, 0, 0.5], ["Ga", "2g", 0, 0.5, 0.8718]], "relaxed_in": "r²SCAN", "starting_structure": "a calculated one from the Alexandria database"}, "ground_state": {"method": "r²SCAN", "program": "dft", "energy_above_hull_meV_per_atom": 94, "magnetic_order": "none"}, "notes_on_the_results": {"notes": ["The plasma frequency is 4.56 eV in the ab plane and 4.78 along c, with a root mean square of 4.63. On their own k-mesh, these sums have 0.35 states per eV and atom at the Fermi level.", "The resistivity times λ is 16.1 × 10⁻¹⁶ Ω m² in the ab plane and 15.5 along c, with a harmonic mean of 15.9."]}, "run_times": {"this_property": ["r²SCAN single point with band energies (10 atoms, 256 k-points, bands at 50 k-points): 23 s on 4 vCPUs (Intel Xeon).", "r²SCAN single point with band energies, 4 runs (10 atoms, 256 k-points): from 15 s (bands at 276 k-points) to 58 s (bands at 320 k-points) on 16 vCPUs, summing to 2.1 min.", "BoltzTraP2, band interpolation and Boltzmann transport, 3 runs (10 atoms, 9 bands): from 5 s (50 irreducible k-points) to 6 s (115 irreducible k-points) on 4 vCPUs (AMD EPYC), summing to 16 s.", "Together these used 37 vCPU-minutes."]}}